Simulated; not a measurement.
{"formula": "GeS", "space_group": "P2_12_12_1", "property": "lattice thermal conductivity", "of": {"temperature_K": 600}, "method": {"name": "the phonons' Boltzmann equation by relaxation times, with three-phonon and isotope scattering, and wave-like tunnelling between branches, on forces from r²SCAN", "program": "The DFT code and phono3py 4.13, with our own scripts for the force constants", "known_error": "In our tests near 300 K, some in PBEsol, crystals that were too anharmonic for this method or had imaginary modes came out at 0.3 to 4 times the measured value."}, "notes": ["An element's sites are numbered in the order in which the structure lists them.", "Wavevectors q are in the reciprocal axes of the conventional cell.", "The remaining notes are on the crystal's structure and ground state.", "The gap in r²SCAN is typically 20 to 30% too narrow, by our tests."], "caution": "Some of these results are doubtful; see the notes after them.", "values": {"conductivity_W_per_m_K": null}, "structure": {"cell": {"a": 5.689, "b": 5.739, "c": 11.359}, "sites": [["Ge", "4a", 0.2309, 0.1453, 0.2509], ["Ge", "4a", 0.2343, 0.4844, 0.971], ["S", "4a", 0.1846, 0.5803, 0.2615], ["S", "4a", 0.1886, 0.8989, 0.544]], "relaxed_in": "r²SCAN", "starting_structure": "a calculated one from the Alexandria database"}, "ground_state": {"method": "r²SCAN", "program": "dft", "energy_above_hull_meV_per_atom": 95, "magnetic_order": "none"}, "notes_on_the_results": {"notes": ["The conductivity isn't settled, since the fitted force constants give imaginary phonons, among them one of 8i cm⁻¹ at q = (0, 1/6, 0) (in the Brillouin zone of P2_12_12_1), moving the atoms mostly along a, with 69% of its kinetic energy on Ge (35% on Ge2 and 34% on Ge1) and 31% on S (16% on S2 and 15% on S1), which may be the fit's error or a real instability.", "With the imaginary modes simply left out, phono3py gives 1.2 W/(m K) at 600 K, as a mean over directions, with principal values from 0.99 to 1.6. That is by relaxation times and tunnelling, and without four-phonon scattering. It may be far off, and counts as no value. In our test in DFT, five real crystals with modes of up to 110i cm⁻¹ came out at 0.3 to 1.9 times their measured conductivities.", "Its harmonic spectrum, by frozen waves, leaves it unsettled whether any mode is imaginary. The lowest came out at 8i cm⁻¹ at q = (0, 1/6, 0).", "The remaining notes are on the crystal's structure and ground state.", "Another structure of this formula, a measured one (COD 2107064) in space group Pnma, whose strongest bonds, judged by their lengths, form layers, lies 51 meV per atom below the crystal."]}, "run_times": {"this_property": ["Drawing of randomly displaced supercells: 1 s on 4 vCPUs (Intel Xeon).", "r²SCAN single point, 90 runs: from 4 s (48 atoms, 6 k-points) to 48 s (80 atoms, 2×2×2 k-mesh) on 16 vCPUs, summing to 28 min.", "r²SCAN DFPT permittivity and Born charges with their ground state (16 atoms, 64 k-points, further k-points of its own for the field's response): 1.9 min on 16 vCPUs (Intel Xeon).", "phono3py, harmonic phonons, after a fit of force constants to given forces (16 atoms, 495 q-points): 98 s on 16 vCPUs (AMD EPYC).", "phono3py, phonon Boltzmann transport by relaxation times with three-phonon scattering, after a fit of force constants to given forces (16 atoms, 495 q-points): 3.1 min on 16 vCPUs (AMD EPYC).", "Together these used 9.2 vCPU-hours."]}}